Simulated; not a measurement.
{"series": "Capture at the levels of Mo_Al in α-Al₂O₃", "what_changes": "the charge", "about": "These values are gathered from the members' own records, and the series may have further members that aren't given here. A pair of members is compared in the methods that have both. The methods disagree on it if two put it in opposite orders, each by more than any stated margin, and it's otherwise too close to tell if one is within that margin. Signs are counted likewise. A percentage is null where the mean size is within the margin. Agreement between methods doesn't show that they're right.", "quantities": [{"quantity": "the level above the valence band, in eV", "methods_and_checks": ["DFT, in supercells of 120 to 224 sites, with the screened hybrid HSE06, r²SCAN with 1/ε∞ of exact exchange (DD-r²SCAN), the middle-range hybrid HISS and plain r²SCAN. Each has its own band edges and its own curves, along the line between the two charges' minima. A small v is a vacancy. HSE06's levels passed their lab check, missing 55 measured ones, mostly in Si, Ge and GaN, by 0.13 eV on average (10% of the gap), while HISS's and r²SCAN's failed it. HSE06's differences within a host missed by 0.14 eV, nearly their own mean size, its only three in oxides were about 0.4 eV too shallow, and no gate oxide or silicon nitride was checked."], "members": [{"member": "(+3/+2)", "note": "Its own record has further notes.", "HSE06": 1.44, "DD-r²SCAN": 2.13, "HISS": 1.68, "r²SCAN": 0.9}, {"member": "(+2/+1)", "HSE06": 2.26, "DD-r²SCAN": 2.98, "HISS": 2.59, "r²SCAN": 1.64}, {"member": "(+1/0)", "HSE06": 3.45, "DD-r²SCAN": 4.23, "HISS": 3.9, "r²SCAN": 2.74}, {"member": "(0/-1)", "note": "Its own record has further notes.", "HSE06": 6.67, "DD-r²SCAN": 7.86, "HISS": 7.35, "r²SCAN": 5.98}, {"member": "(-1/-2)", "HSE06": 7.81, "DD-r²SCAN": 9.06, "HISS": 8.62, "r²SCAN": 7.06}, {"member": "(-2/-3)", "note": "It's outside the gap in r²SCAN.", "HSE06": 7.92, "DD-r²SCAN": 9.2, "HISS": 8.77, "r²SCAN": 7.16}], "agreement": {"margin": 0.03, "all methods": {"on_each_member's_sign": {"agree": 6, "disagree": 0}, "on_each_pair's_order": {"agree": 15, "disagree": 0}}, "DD-r²SCAN against HSE06": {"on_each_member's_sign": {"agree": 6, "disagree": 0}, "on_each_pair's_order": {"agree": 15, "disagree": 0}, "mean_difference": 0.985, "mean_absolute_difference_as_percent_of_the_mean_size": 20.0, "mean_absolute_difference_in_changes_between_members_as_percent_of_their_mean_size": 9.5}, "HISS against HSE06": {"on_each_member's_sign": {"agree": 6, "disagree": 0}, "on_each_pair's_order": {"agree": 15, "disagree": 0}, "mean_difference": 0.56, "mean_absolute_difference_as_percent_of_the_mean_size": 11.4, "mean_absolute_difference_in_changes_between_members_as_percent_of_their_mean_size": 9.0}, "r²SCAN against HSE06": {"on_each_member's_sign": {"agree": 6, "disagree": 0}, "on_each_pair's_order": {"agree": 15, "disagree": 0}, "mean_difference": -0.678, "mean_absolute_difference_as_percent_of_the_mean_size": 13.8, "mean_absolute_difference_in_changes_between_members_as_percent_of_their_mean_size": 2.9}}}, {"quantity": "the mean of the two charges' relaxation energies, in eV", "methods_and_checks": ["DFT, in supercells of 120 to 224 sites, with the screened hybrid HSE06, r²SCAN with 1/ε∞ of exact exchange (DD-r²SCAN), the middle-range hybrid HISS and plain r²SCAN. Each has its own band edges and its own curves, along the line between the two charges' minima. A small v is a vacancy. These missed their lab check: 20 in HSE06, mostly in GaN, were too large by 0.17 eV on average (53% of their mean), as an offset and not a factor, though changes within a host were good to 28%."], "members": [{"member": "(+3/+2)", "note": "Its own record has further notes.", "HSE06": 1.2, "DD-r²SCAN": 1.31, "HISS": 1.31, "r²SCAN": 1.08}, {"member": "(+2/+1)", "HSE06": 1.19, "DD-r²SCAN": 1.28, "HISS": 1.28, "r²SCAN": 1.11}, {"member": "(+1/0)", "HSE06": 1.1, "DD-r²SCAN": 1.17, "HISS": 1.17, "r²SCAN": 1.06}, {"member": "(0/-1)", "note": "Its own record has further notes.", "HSE06": 1.16, "DD-r²SCAN": 1.21, "HISS": 1.23, "r²SCAN": 1.17}, {"member": "(-1/-2)", "note": "r²SCAN's rests on an extended curve.", "HSE06": 1.17, "DD-r²SCAN": 1.22, "HISS": 1.21, "r²SCAN": 1.15}, {"member": "(-2/-3)", "HSE06": 1.07, "DD-r²SCAN": 1.12, "HISS": 1.12, "r²SCAN": 1.06}], "agreement": {"margin": 0.03, "all methods": {"on_each_member's_sign": {"agree": 6, "disagree": 0}, "on_each_pair's_order": {"agree": 6, "disagree": 4, "too_close_to_tell": 5}}, "DD-r²SCAN against HSE06": {"on_each_member's_sign": {"agree": 6, "disagree": 0}, "on_each_pair's_order": {"agree": 9, "disagree": 0, "too_close_to_tell": 6}, "mean_difference": 0.07, "mean_absolute_difference_as_percent_of_the_mean_size": 6.1, "mean_absolute_difference_in_changes_between_members_as_percent_of_their_mean_size": 47.3}, "HISS against HSE06": {"on_each_member's_sign": {"agree": 6, "disagree": 0}, "on_each_pair's_order": {"agree": 9, "disagree": 0, "too_close_to_tell": 6}, "mean_difference": 0.0717, "mean_absolute_difference_as_percent_of_the_mean_size": 6.2, "mean_absolute_difference_in_changes_between_members_as_percent_of_their_mean_size": 50.5}, "r²SCAN against HSE06": {"on_each_member's_sign": {"agree": 6, "disagree": 0}, "on_each_pair's_order": {"agree": 6, "too_close_to_tell": 8}, "mean_difference": -0.0433, "mean_absolute_difference_as_percent_of_the_mean_size": 4.1, "mean_absolute_difference_in_changes_between_members_as_percent_of_their_mean_size": 94.6}}}, {"quantity": "the classical barrier to capturing an electron, in eV, where the level is in the gap and the curves give one under 2.5", "methods_and_checks": ["DFT, in supercells of 120 to 224 sites, with the screened hybrid HSE06, r²SCAN with 1/ε∞ of exact exchange (DD-r²SCAN), the middle-range hybrid HISS and plain r²SCAN. Each has its own band edges and its own curves, along the line between the two charges' minima. A small v is a vacancy. These missed their lab check: half of 16 in HSE06 were 0.12 to 2.3 eV where the measured activation energy is under 0.09, so a high one doesn't show that the real capture is slow."], "members": [{"member": "(+3/+2)", "note": "Its own record has further notes. HSE06's is over 2.5."}, {"member": "(+2/+1)", "note": "HSE06's is over 2.5."}, {"member": "(+1/0)", "note": "HSE06's is over 2.5."}, {"member": "(0/-1)", "note": "Its own record has further notes. HSE06's, DD-r²SCAN's, HISS's and r²SCAN's rest on an extended curve.", "HSE06": 0.02, "r²SCAN": 0.0}, {"member": "(-1/-2)", "DD-r²SCAN": 0.0, "HISS": 0.03}, {"member": "(-2/-3)", "DD-r²SCAN": 0.01, "HISS": 0.04}]}, {"quantity": "the classical barrier to capturing a hole, in eV, where the level is in the gap and the curves give one under 2.5", "methods_and_checks": ["DFT, in supercells of 120 to 224 sites, with the screened hybrid HSE06, r²SCAN with 1/ε∞ of exact exchange (DD-r²SCAN), the middle-range hybrid HISS and plain r²SCAN. Each has its own band edges and its own curves, along the line between the two charges' minima. A small v is a vacancy. These missed their lab check: half of 16 in HSE06 were 0.12 to 2.3 eV where the measured activation energy is under 0.09, so a high one doesn't show that the real capture is slow."], "members": [{"member": "(+3/+2)", "note": "Its own record has further notes.", "HSE06": 0.02, "HISS": 0.03, "r²SCAN": 0.01}, {"member": "(+2/+1)", "note": "HSE06's, DD-r²SCAN's, HISS's and r²SCAN's rest on an extended curve.", "r²SCAN": 0.08}, {"member": "(+1/0)"}, {"member": "(0/-1)", "note": "Its own record has further notes. HSE06's is over 2.5."}, {"member": "(-1/-2)", "note": "HSE06's is over 2.5."}, {"member": "(-2/-3)", "note": "HSE06's is over 2.5."}]}]}